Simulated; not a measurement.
{"formula": "RbAgTiF6", "space_group": "P312", "property": "effective masses", "method": {"name": "r²SCAN without spin–orbit coupling or phonons, as the bare bands' conductivity masses, averaged over each edge's carriers at 300 K", "program": "The DFT code and BoltzTraP2 26.3.1"}, "notes": ["A carrier's mass is the harmonic mean over directions.", "The distance to the next band is the least at one k-point, among the states within 0.1 eV of the edge.", "A density-of-states mass gives the effective density of states at 300 K, and can lie under the conductivity mass where a band isn't parabolic.", "Spin–orbit coupling splits a degenerate valence top, and can make the holes' density-of-states mass lighter.", "Values are capped at 50 mₑ. A heavier mass is only rough, and the interpolation's noise can make it far too light.", "The remaining notes are on the crystal's structure and ground state.", "r²SCAN puts Cu's and Ag's filled d levels too high, so such a compound's gap is typically 1 to 2 eV too narrow, and can close."], "caution": "Some of these results are doubtful; see the notes after them.", "values": {"electron_mass_mₑ": 42, "electron_masses_by_direction_mₑ": {"in the ab plane": 30, "along c": "over 50"}, "electron_density_of_states_mass_mₑ": 18, "effective_density_of_conduction_states_at_300_K_per_cm3": 1.8e+21, "conduction_bottom_at": "Γ", "distance_to_the_next_conduction_band_eV": 0.05, "hole_mass_mₑ": 39, "hole_masses_by_direction_mₑ": {"in the ab plane": 26, "along c": "over 50"}, "hole_density_of_states_mass_mₑ": 33, "effective_density_of_valence_states_at_300_K_per_cm3": 4.8e+21, "valence_top_at": "A", "distance_to_the_next_valence_band_eV": 0.0}, "structure": {"cell": {"a": 5.962, "c": 5.478}, "sites": [["Rb", "1a", 0, 0, 0], ["Ag", "1d", "1/3", "2/3", 0.5], ["Ti", "1f", "2/3", "1/3", 0.5], ["F", "6l", 0.4134, 0.0693, 0.6951]], "relaxed_in": "r²SCAN", "starting_structure": "a calculated one from the Alexandria database"}, "ground_state": {"method": "r²SCAN", "program": "dft", "energy_above_hull_meV_per_atom": 33, "magnetic_order": "none"}, "notes_on_the_results": {"notes": ["Electrons, whose edge lies at Γ: 29.7 mₑ in the ab plane and 240 along c, with a harmonic mean of 42.0. Their density-of-states mass, with all bands and valleys, is 17.6 mₑ. At the edge's own wavevector, the next band lies 0.15 eV higher. Among the states within 0.1 eV of the edge, that vertical distance falls to about 0.05 eV.", "The valence band comes within 0.02 eV of its top at Γ too.", "Holes, whose edge lies at A: 26.5 mₑ in the ab plane and 700 along c, with a harmonic mean of 39.0. Their band comes within 0.02 eV of that edge at Γ, where the gap counts as direct. Their density-of-states mass, with all bands and valleys, is 33.2 mₑ. Two bands meet at the edge, to within 5 meV.", "The remaining notes are on the crystal's structure and ground state.", "The crystal's relaxation began in space group C2 with 9 atoms in the primitive cell, and ended within 0.03 Å of the higher symmetry of space group P312."], "on_the_method": {"known_error": "We have no test on bands as narrow as its electrons' and holes', whose masses depend strongly on the functional, and whose real carriers often hop as small polarons."}}, "run_times": {"this_property": ["r²SCAN single point with band energies, 3 runs (9 atoms, 64 k-points): from 24 s (bands at 1 k-point) to 49 s (bands at 90 k-points) on 4 vCPUs (Intel Xeon), summing to 1.9 min.", "r²SCAN single point with band energies, 2 runs (9 atoms, 64 k-points, bands at 320 k-points): 23 to 34 s each on 16 vCPUs (Intel Xeon).", "BoltzTraP2, band interpolation and Boltzmann transport (9 atoms, 5 bands, 111 irreducible k-points): 4 s on 4 vCPUs (AMD EPYC).", "Together these used 23 vCPU-minutes."]}}